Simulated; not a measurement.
{"material": "amorphous Ge₀.₉Hf₀.₁O₁.₂₂N₀.₅₂ on 4H-SiC", "family": "amorphous insulators on GaN and silicon carbide", "design": {"channel": "4H-SiC", "host": "Ge", "guest": "Hf", "share": 0.1, "nitrogen": 0.3}, "what": "one periodic stack of amorphous Ge₀.₉Hf₀.₁O₁.₂₂N₀.₅₂ and 4H-SiC(0001), with two interfaces", "formula": "Hf4C120Ge36H24N24O56Si120", "method": "Quenched from the melt with the learned potential PET-MAD, and partly relaxed in r²SCAN with the channel's inner planes held. The barriers use this stack's line-up, HSE06 edges for the channel, and dielectric-dependent PBE0 edges for the vibrating glass. The channel is two mirrored halves, whose backs are capped with hydrogen and face each other across a gap.", "check_against_measurements": {"summary": "Barriers for holes were compared with 18 photoemission values from three groups, mostly of simple oxides on GaN. A change of insulator within one group's values was 0.63 eV off, against 1.03 eV for predicting no change, but among the metal oxides alone it was hardly better than predicting no change. Barriers for electrons failed the same check (1.6 eV off, no better than no change), and oxynitrides, the interface's own dipole and the other properties are unchecked.", "properties": {"barrier for holes": {"bar": "missed, with an error in a change of 0.63 eV, where 0.5 was allowed and predicting no change gives 1.03", "least_change_taken_as_resolved": "0.65 eV"}}, "failed": {"barrier for electrons": "an error in a change of 1.63 eV, against a bar of 0.50 and 1.60 for predicting no change"}}, "caveats": ["By our own rule, a cell is partly crystallised if its cations' strongest Bragg peak is over half a perfect crystal's. Glassy ones have 0.15 to 0.4 of it, and some lie between.", "The hybrid's gaps of these glasses can miss those of real films by about 2 eV either way. Silica's is 9.9 eV against a measured 8.9 (Afanas'ev and Stesmans, 2000), and MgO's barriers on GaN are 2.3 eV for holes and 0.1 for electrons, against a measured 1.2 and 2.8 (Supardan and colleagues, 2019)."], "caution": "Some of these results are doubtful; see the notes after them.", "quench_ps": 14.4, "partly_crystallised": false, "strongest_bragg_peak_of_the_cations": 0.239, "barriers_ev": {"electrons": -0.067, "holes": 1.574}, "r2scan_gap_at_one_k_point_ev": 2.274, "largest_force_left_ev_angstrom": 0.096, "structure_from_learned_potential": {"lattice_angstrom": [[9.228, 5.328, 0.0], [-9.228, 5.328, 0.0], [0.0, 0.0, 44.934]], "sites_fractional": [["Si", 0.9984, 0.5116, 0.6126], ["Si", 0.1641, 0.8396, 0.6088], ["Si", 0.9962, 0.0065, 0.6105], ["Si", 0.1679, 0.341, 0.6099], ["Si", 0.3335, 0.6721, 0.6099], ["Si", 0.3287, 0.1679, 0.6098], ["Si", 0.4995, 0.5015, 0.6092], ["Si", 0.6637, 0.8282, 0.6096], ["Si", 0.5065, 0.0024, 0.6107], ["Si", 0.661, 0.3308, 0.6095], ["Si", 0.8286, 0.6692, 0.6091], ["Si", 0.8316, 0.1678, 0.6088], ["C", 0.1653, 0.671, 0.5964], ["C", 0.3364, 0.0029, 0.5969], ["C", 0.1637, 0.1706, 0.5959], ["C", 0.3344, 0.5053, 0.5958], ["C", 0.5007, 0.8349, 0.5959], ["C", 0.4962, 0.3335, 0.5957], ["C", 0.6644, 0.6659, 0.5945], ["C", 0.8289, 0.999, 0.5956], ["C", 0.6661, 0.1682, 0.595], ["C", 0.8301, 0.5016, 0.5968], ["C", 0.9962, 0.8377, 0.5959], ["C", 0.9989, 0.3408, 0.5976], ["Si", 0.1661, 0.6669, 0.5542], ["Si", 0.3344, 0.0005, 0.5543], ["Si", 0.1659, 0.1673, 0.554], ["Si", 0.3337, 0.501, 0.5539], ["Si", 0.5002, 0.8337, 0.554], ["Si", 0.4992, 0.3333, 0.5538], ["Si", 0.6663, 0.6665, 0.5532], ["Si", 0.8324, 0.9993, 0.5538], ["Si", 0.6663, 0.1665, 0.5536], ["Si", 0.8331, 0.5001, 0.5543], ["Si", 0.999, 0.8343, 0.5539], ["Si", 0.9998, 0.3354, 0.5546], ["C", 0.1667, 0.5, 0.54], ["C", 0.3333, 0.8333, 0.54], ["C", 0.1667, 1.0, 0.54], ["C", 0.3333, 0.3333, 0.54], ["C", 0.5, 0.6667, 0.54], ["C", 0.5, 0.1667, 0.54], ["C", 0.6667, 0.5, 0.54], ["C", 0.8333, 0.8333, 0.54], ["C", 0.6667, 1.0, 0.54], ["C", 0.8333, 0.3333, 0.54], ["C", 0.0, 0.6667, 0.54], ["C", 0.0, 0.1667, 0.54], ["Si", 0.1667, 0.5, 0.4978], ["Si", 0.3333, 0.8333, 0.4978], ["Si", 0.1667, 1.0, 0.4978], ["Si", 0.3333, 0.3333, 0.4978], ["Si", 0.5, 0.6667, 0.4978], ["Si", 0.5, 0.1667, 0.4978], ["Si", 0.6667, 0.5, 0.4978], ["Si", 0.8333, 0.8333, 0.4978], ["Si", 0.6667, 1.0, 0.4978], ["Si", 0.8333, 0.3333, 0.4978], ["Si", 0.0, 0.6667, 0.4978], ["Si", 0.0, 0.1667, 0.4978], ["C", 0.1667, 0.6667, 0.4838], ["C", 0.3333, 0.0, 0.4838], ["C", 0.1667, 0.1667, 0.4838], ["C", 0.3333, 0.5, 0.4838], ["C", 0.5, 0.8333, 0.4838], ["C", 0.5, 0.3333, 0.4838], ["C", 0.6667, 0.6667, 0.4838], ["C", 0.8333, 0.0, 0.4838], ["C", 0.6667, 0.1667, 0.4838], ["C", 0.8333, 0.5, 0.4838], ["C", 0.0, 0.8333, 0.4838], ["C", 0.0, 0.3333, 0.4838], ["Si", 0.1667, 0.6667, 0.4418], ["Si", 0.3333, 0.0, 0.4418], ["Si", 0.1667, 0.1667, 0.4418], ["Si", 0.3333, 0.5, 0.4418], ["Si", 0.5, 0.8333, 0.4418], ["Si", 0.5, 0.3333, 0.4418], ["Si", 0.6667, 0.6667, 0.4418], ["Si", 0.8333, 0.0, 0.4418], ["Si", 0.6667, 0.1667, 0.4418], ["Si", 0.8333, 0.5, 0.4418], ["Si", 0.0, 0.8333, 0.4418], ["Si", 0.0, 0.3333, 0.4418], ["C", 1.0, 0.5, 0.4279], ["C", 0.1667, 0.8333, 0.4279], ["C", 0.0, 0.0, 0.4279], ["C", 0.1667, 0.3333, 0.4279], ["C", 0.3333, 0.6667, 0.4279], ["C", 0.3333, 0.1667, 0.4279], ["C", 0.5, 0.5, 0.4279], ["C", 0.6667, 0.8333, 0.4279], ["C", 0.5, 1.0, 0.4279], ["C", 0.6667, 0.3333, 0.4279], ["C", 0.8333, 0.6667, 0.4279], ["C", 0.8333, 0.1667, 0.4279], ["Si", 1.0, 0.5, 0.3857], ["Si", 0.1667, 0.8333, 0.3857], ["Si", 0.0, 0.0, 0.3857], ["Si", 0.1667, 0.3333, 0.3857], ["Si", 0.3333, 0.6667, 0.3857], ["Si", 0.3333, 0.1667, 0.3857], ["Si", 0.5, 0.5, 0.3857], ["Si", 0.6667, 0.8333, 0.3857], ["Si", 0.5, 1.0, 0.3857], ["Si", 0.6667, 0.3333, 0.3857], ["Si", 0.8333, 0.6667, 0.3857], ["Si", 0.8333, 0.1667, 0.3857], ["C", 0.1667, 0.6667, 0.3717], ["C", 0.3333, 0.0, 0.3717], ["C", 0.1667, 0.1667, 0.3717], ["C", 0.3333, 0.5, 0.3717], ["C", 0.5, 0.8333, 0.3717], ["C", 0.5, 0.3333, 0.3717], ["C", 0.6667, 0.6667, 0.3717], ["C", 0.8333, 0.0, 0.3717], ["C", 0.6667, 0.1667, 0.3717], ["C", 0.8333, 0.5, 0.3717], ["C", 0.0, 0.8333, 0.3717], ["C", 0.0, 0.3333, 0.3717], ["H", 0.1667, 0.6667, 0.3479], ["H", 0.3333, 0.0, 0.3479], ["H", 0.1667, 0.1667, 0.3479], ["H", 0.3333, 0.5, 0.3479], ["H", 0.5, 0.8333, 0.3479], ["H", 0.5, 0.3333, 0.3479], ["H", 0.6667, 0.6667, 0.3479], ["H", 0.8333, 0.0, 0.3479], ["H", 0.6667, 0.1667, 0.3479], ["H", 0.8333, 0.5, 0.3479], ["H", 0.0, 0.8333, 0.3479], ["H", 0.0, 0.3333, 0.3479], ["Si", 0.0022, 0.4977, 0.9988], ["Si", 0.1703, 0.8342, 0.0008], ["Si", 0.0014, 0.9991, 0.0006], ["Si", 0.1684, 0.3342, 0.0015], ["Si", 0.3359, 0.6699, 0.0005], ["Si", 0.3345, 0.1714, 0.9975], ["Si", 0.4997, 0.5036, 0.9994], ["Si", 0.6678, 0.8355, 0.0002], ["Si", 0.5084, 0.0098, 0.9989], ["Si", 0.6659, 0.3407, 0.9999], ["Si", 0.833, 0.6685, 0.0003], ["Si", 0.8343, 0.1649, 0.9998], ["C", 0.1672, 0.6658, 0.0137], ["C", 0.3367, 0.0041, 0.0126], ["C", 0.1674, 0.166, 0.0142], ["C", 0.3346, 0.5031, 0.0144], ["C", 0.5016, 0.838, 0.0138], ["C", 0.4981, 0.3362, 0.0137], ["C", 0.667, 0.6678, 0.0142], ["C", 0.8344, 0.9995, 0.0142], ["C", 0.6713, 0.1742, 0.0138], ["C", 0.8371, 0.5034, 0.0133], ["C", 0.0015, 0.8332, 0.014], ["C", 0.9997, 0.3331, 0.014], ["Si", 0.1666, 0.6661, 0.056], ["Si", 0.3343, 0.0013, 0.0553], ["Si", 0.1671, 0.1663, 0.0559], ["Si", 0.3339, 0.5006, 0.0562], ["Si", 0.5003, 0.8344, 0.0558], ["Si", 0.4991, 0.3335, 0.0556], ["Si", 0.6666, 0.6666, 0.056], ["Si", 0.8334, 1.0, 0.0561], ["Si", 0.6674, 0.1681, 0.0557], ["Si", 0.8341, 0.5004, 0.0557], ["Si", 0.0001, 0.8333, 0.0561], ["Si", 0.9994, 0.3333, 0.056], ["C", 0.1667, 0.5, 0.0699], ["C", 0.3333, 0.8333, 0.0699], ["C", 0.1667, 1.0, 0.0699], ["C", 0.3333, 0.3333, 0.0699], ["C", 0.5, 0.6667, 0.0699], ["C", 0.5, 0.1667, 0.0699], ["C", 0.6667, 0.5, 0.0699], ["C", 0.8333, 0.8333, 0.0699], ["C", 0.6667, 1.0, 0.0699], ["C", 0.8333, 0.3333, 0.0699], ["C", 0.0, 0.6667, 0.0699], ["C", 0.0, 0.1667, 0.0699], ["Si", 0.1667, 0.5, 0.1121], ["Si", 0.3333, 0.8333, 0.1121], ["Si", 0.1667, 1.0, 0.1121], ["Si", 0.3333, 0.3333, 0.1121], ["Si", 0.5, 0.6667, 0.1121], ["Si", 0.5, 0.1667, 0.1121], ["Si", 0.6667, 0.5, 0.1121], ["Si", 0.8333, 0.8333, 0.1121], ["Si", 0.6667, 1.0, 0.1121], ["Si", 0.8333, 0.3333, 0.1121], ["Si", 0.0, 0.6667, 0.1121], ["Si", 0.0, 0.1667, 0.1121], ["C", 0.1667, 0.6667, 0.1261], ["C", 0.3333, 0.0, 0.1261], ["C", 0.1667, 0.1667, 0.1261], ["C", 0.3333, 0.5, 0.1261], ["C", 0.5, 0.8333, 0.1261], ["C", 0.5, 0.3333, 0.1261], ["C", 0.6667, 0.6667, 0.1261], ["C", 0.8333, 0.0, 0.1261], ["C", 0.6667, 0.1667, 0.1261], ["C", 0.8333, 0.5, 0.1261], ["C", 0.0, 0.8333, 0.1261], ["C", 0.0, 0.3333, 0.1261], ["Si", 0.1667, 0.6667, 0.1681], ["Si", 0.3333, 0.0, 0.1681], ["Si", 0.1667, 0.1667, 0.1681], ["Si", 0.3333, 0.5, 0.1681], ["Si", 0.5, 0.8333, 0.1681], ["Si", 0.5, 0.3333, 0.1681], ["Si", 0.6667, 0.6667, 0.1681], ["Si", 0.8333, 0.0, 0.1681], ["Si", 0.6667, 0.1667, 0.1681], ["Si", 0.8333, 0.5, 0.1681], ["Si", 0.0, 0.8333, 0.1681], ["Si", 0.0, 0.3333, 0.1681], ["C", 1.0, 0.5, 0.182], ["C", 0.1667, 0.8333, 0.182], ["C", 0.0, 0.0, 0.182], ["C", 0.1667, 0.3333, 0.182], ["C", 0.3333, 0.6667, 0.182], ["C", 0.3333, 0.1667, 0.182], ["C", 0.5, 0.5, 0.182], ["C", 0.6667, 0.8333, 0.182], ["C", 0.5, 1.0, 0.182], ["C", 0.6667, 0.3333, 0.182], ["C", 0.8333, 0.6667, 0.182], ["C", 0.8333, 0.1667, 0.182], ["Si", 1.0, 0.5, 0.2241], ["Si", 0.1667, 0.8333, 0.2241], ["Si", 0.0, 0.0, 0.2241], ["Si", 0.1667, 0.3333, 0.2241], ["Si", 0.3333, 0.6667, 0.2241], ["Si", 0.3333, 0.1667, 0.2241], ["Si", 0.5, 0.5, 0.2241], ["Si", 0.6667, 0.8333, 0.2241], ["Si", 0.5, 1.0, 0.2241], ["Si", 0.6667, 0.3333, 0.2241], ["Si", 0.8333, 0.6667, 0.2241], ["Si", 0.8333, 0.1667, 0.2241], ["C", 0.1667, 0.6667, 0.2382], ["C", 0.3333, 0.0, 0.2382], ["C", 0.1667, 0.1667, 0.2382], ["C", 0.3333, 0.5, 0.2382], ["C", 0.5, 0.8333, 0.2382], ["C", 0.5, 0.3333, 0.2382], ["C", 0.6667, 0.6667, 0.2382], ["C", 0.8333, 0.0, 0.2382], ["C", 0.6667, 0.1667, 0.2382], ["C", 0.8333, 0.5, 0.2382], ["C", 0.0, 0.8333, 0.2382], ["C", 0.0, 0.3333, 0.2382], ["H", 0.1667, 0.6667, 0.262], ["H", 0.3333, 0.0, 0.262], ["H", 0.1667, 0.1667, 0.262], ["H", 0.3333, 0.5, 0.262], ["H", 0.5, 0.8333, 0.262], ["H", 0.5, 0.3333, 0.262], ["H", 0.6667, 0.6667, 0.262], ["H", 0.8333, 0.0, 0.262], ["H", 0.6667, 0.1667, 0.262], ["H", 0.8333, 0.5, 0.262], ["H", 0.0, 0.8333, 0.262], ["H", 0.0, 0.3333, 0.262], ["O", 0.4861, 0.6635, 0.9087], ["Ge", 0.2013, 0.3808, 0.6838], ["Ge", 0.5248, 0.9619, 0.7779], ["Hf", 0.5573, 0.3401, 0.8544], ["Ge", 0.8863, 0.2744, 0.7157], ["O", 0.5304, 0.0, 0.6472], ["O", 0.6704, 0.0013, 0.9123], ["N", 0.8612, 0.8947, 0.9118], ["O", 0.1722, 0.5729, 0.7688], ["O", 0.8067, 0.1295, 0.8554], ["O", 0.1797, 0.3622, 0.6454], ["Ge", 0.6872, 0.0522, 0.6703], ["O", 0.4625, 0.5542, 0.7808], ["O", 0.0714, 0.1559, 0.8537], ["Ge", 0.9283, 0.3133, 0.9368], ["Ge", 0.094, 0.7306, 0.8844], ["Ge", 0.5835, 0.5499, 0.8068], ["O", 0.0008, 0.5477, 0.6492], ["O", 0.2858, 0.1018, 0.7706], ["Ge", 0.6287, 0.9841, 0.8493], ["O", 0.7655, 0.4197, 0.8419], ["N", 0.6621, 0.8326, 0.962], ["O", 0.8785, 0.2081, 0.7518], ["N", 0.2155, 0.1639, 0.9068], ["N", 0.6034, 0.662, 0.7053], ["Ge", 0.5869, 0.5052, 0.7266], ["N", 0.938, 0.7292, 0.7005], ["O", 0.341, 0.6724, 0.9634], ["N", 0.7698, 0.3048, 0.918], ["O", 0.196, 0.7508, 0.6939], ["N", 0.2056, 0.9082, 0.8673], ["Ge", 0.1725, 0.0408, 0.8475], ["N", 0.6753, 0.4626, 0.6952], ["Ge", 0.0388, 0.8852, 0.7272], ["N", 0.5317, 0.5177, 0.8452], ["N", 0.0125, 0.6552, 0.808], ["O", 0.6574, 0.3675, 0.9647], ["O", 0.455, 0.855, 0.8665], ["O", 0.1509, 0.8512, 0.6448], ["O", 0.3444, 0.1902, 0.8477], ["Ge", 0.617, 0.1177, 0.9286], ["O", 0.1653, 0.8203, 0.9642], ["Ge", 0.6145, 0.2796, 0.6832], ["Ge", 0.4677, 0.2358, 0.7719], ["Ge", 0.1393, 0.1748, 0.9442], ["N", 0.778, 0.9727, 0.6937], ["O", 0.1657, 0.2628, 0.7932], ["N", 0.3168, 0.1821, 0.9599], ["O", 0.9416, 0.4601, 0.7208], ["Ge", 0.0494, 0.7131, 0.6701], ["N", 0.0004, 0.9938, 0.9614], ["O", 0.2269, 0.7158, 0.9083], ["Hf", 0.7358, 0.4787, 0.9267], ["Ge", 0.3286, 0.713, 0.6836], ["O", 0.7487, 0.5676, 0.7492], ["O", 0.6563, 0.8021, 0.646], ["O", 0.6467, 0.3105, 0.645], ["Ge", 0.6585, 0.6492, 0.6655], ["O", 0.0374, 0.5653, 0.8668], ["O", 0.9145, 0.7754, 0.8572], ["O", 0.5606, 0.1385, 0.7674], ["O", 0.8303, 0.6726, 0.9629], ["Ge", 0.9434, 0.8268, 0.938], ["Hf", 0.4301, 0.626, 0.8649], ["Ge", 0.1199, 0.0853, 0.7822], ["Ge", 0.1225, 0.6691, 0.9411], ["O", 0.6084, 0.961, 0.8109], ["N", 0.0189, 0.2318, 0.9171], ["O", 0.3281, 0.3296, 0.693], ["O", 0.3363, 0.6805, 0.646], ["O", 0.819, 0.6719, 0.6461], ["N", 0.8367, 0.153, 0.9617], ["O", 0.8282, 0.157, 0.6448], ["Ge", 0.9468, 0.1863, 0.8297], ["O", 0.5367, 0.3427, 0.9029], ["O", 0.0106, 0.3731, 0.821], ["N", 0.023, 0.2477, 0.6963], ["N", 0.642, 0.9076, 0.7548], ["O", 0.5004, 0.5251, 0.9629], ["O", 0.3401, 0.8573, 0.7852], ["Ge", 0.1474, 0.2691, 0.8877], ["O", 0.276, 0.5479, 0.7011], ["O", 0.4601, 0.3438, 0.743], ["N", 0.0769, 0.959, 0.8132], ["N", 0.9754, 0.9808, 0.7537], ["Ge", 0.6284, 0.8382, 0.7167], ["N", 0.4361, 0.0579, 0.9128], ["Ge", 0.9715, 0.0624, 0.6837], ["O", 0.1671, 0.3298, 0.9656], ["Ge", 0.3849, 0.1912, 0.9223], ["O", 0.5129, 0.5079, 0.6457], ["O", 0.0964, 0.7995, 0.7525], ["O", 0.9914, 0.0212, 0.6464], ["Ge", 0.8372, 0.0327, 0.7627], ["O", 0.4887, 0.8546, 0.6989], ["Ge", 0.773, 0.7731, 0.8804], ["Ge", 0.3983, 0.9831, 0.8761], ["O", 0.5292, 0.0337, 0.9634], ["N", 0.9802, 0.6932, 0.9183], ["O", 0.711, 0.604, 0.8964], ["Ge", 0.9476, 0.4963, 0.8332], ["O", 0.5517, 0.3598, 0.8019], ["N", 0.1157, 0.0259, 0.6984], ["O", 0.7595, 0.7032, 0.8014], ["O", 0.257, 0.4413, 0.8763], ["Ge", 0.1583, 0.7232, 0.7791], ["Ge", 0.9313, 0.7689, 0.8174], ["Ge", 0.4992, 0.6782, 0.9461], ["O", 0.3186, 0.6104, 0.8276], ["Ge", 0.292, 0.1543, 0.6838], ["O", 0.5465, 0.1132, 0.8538], ["Ge", 0.7898, 0.9846, 0.9377], ["Ge", 0.8455, 0.5523, 0.7184], ["N", 0.7111, 0.1927, 0.6968], ["Hf", 0.256, 0.4838, 0.7942], ["O", 0.6627, 0.818, 0.8582], ["O", 0.4416, 0.1457, 0.6957], ["O", 0.8877, 0.0615, 0.8009], ["O", 0.3169, 0.1638, 0.6453], ["N", 0.011, 0.4927, 0.9593]]}, "structure_after_r2scan": {"lattice_angstrom": [[9.228, 5.328, 0.0], [-9.228, 5.328, 0.0], [0.0, 0.0, 44.934]], "sites_fractional": [["Si", 1.0, 0.5088, 0.6124], ["Si", 0.1655, 0.837, 0.609], ["Si", 0.9984, 0.0039, 0.6102], ["Si", 0.1696, 0.3383, 0.6099], ["Si", 0.3344, 0.6695, 0.6093], ["Si", 0.3304, 0.1658, 0.6099], ["Si", 0.5, 0.5, 0.6092], ["Si", 0.6647, 0.8291, 0.6085], ["Si", 0.5072, 0.0002, 0.6108], ["Si", 0.6624, 0.3279, 0.6099], ["Si", 0.8294, 0.6678, 0.6094], ["Si", 0.8326, 0.1646, 0.6092], ["C", 0.1664, 0.669, 0.5963], ["C", 0.337, 0.001, 0.597], ["C", 0.1655, 0.1688, 0.5959], ["C", 0.3348, 0.5029, 0.5957], ["C", 0.5007, 0.8334, 0.5955], ["C", 0.4979, 0.3323, 0.5961], ["C", 0.6652, 0.6652, 0.5947], ["C", 0.8312, 0.9979, 0.5953], ["C", 0.6677, 0.1664, 0.5952], ["C", 0.8309, 0.4999, 0.5973], ["C", 0.9976, 0.8352, 0.5961], ["C", 0.0, 0.3381, 0.598], ["Si", 0.1663, 0.6666, 0.5541], ["Si", 0.3346, 0.0001, 0.5543], ["Si", 0.1663, 0.167, 0.554], ["Si", 0.3338, 0.5004, 0.5538], ["Si", 0.5002, 0.8335, 0.5537], ["Si", 0.4994, 0.333, 0.554], ["Si", 0.6664, 0.6663, 0.5533], ["Si", 0.8328, 0.9992, 0.5537], ["Si", 0.6665, 0.1662, 0.5537], ["Si", 0.833, 0.4997, 0.5545], ["Si", 0.9991, 0.8337, 0.554], ["Si", 0.9998, 0.3348, 0.5547], ["C", 0.1667, 0.5, 0.54], ["C", 0.3333, 0.8333, 0.54], ["C", 0.1667, 1.0, 0.54], ["C", 0.3333, 0.3333, 0.54], ["C", 0.5, 0.6667, 0.54], ["C", 0.5, 0.1667, 0.54], ["C", 0.6667, 0.5, 0.54], ["C", 0.8333, 0.8333, 0.54], ["C", 0.6667, 1.0, 0.54], ["C", 0.8333, 0.3333, 0.54], ["C", 0.0, 0.6667, 0.54], ["C", 0.0, 0.1667, 0.54], ["Si", 0.1667, 0.5, 0.4978], ["Si", 0.3333, 0.8333, 0.4978], ["Si", 0.1667, 1.0, 0.4978], ["Si", 0.3333, 0.3333, 0.4978], ["Si", 0.5, 0.6667, 0.4978], ["Si", 0.5, 0.1667, 0.4978], ["Si", 0.6667, 0.5, 0.4978], ["Si", 0.8333, 0.8333, 0.4978], ["Si", 0.6667, 1.0, 0.4978], ["Si", 0.8333, 0.3333, 0.4978], ["Si", 0.0, 0.6667, 0.4978], ["Si", 0.0, 0.1667, 0.4978], ["C", 0.1667, 0.6667, 0.4838], ["C", 0.3333, 0.0, 0.4838], ["C", 0.1667, 0.1667, 0.4838], ["C", 0.3333, 0.5, 0.4838], ["C", 0.5, 0.8333, 0.4838], ["C", 0.5, 0.3333, 0.4838], ["C", 0.6667, 0.6667, 0.4838], ["C", 0.8333, 0.0, 0.4838], ["C", 0.6667, 0.1667, 0.4838], ["C", 0.8333, 0.5, 0.4838], ["C", 0.0, 0.8333, 0.4838], ["C", 0.0, 0.3333, 0.4838], ["Si", 0.1667, 0.6667, 0.4418], ["Si", 0.3333, 0.0, 0.4418], ["Si", 0.1667, 0.1667, 0.4418], ["Si", 0.3333, 0.5, 0.4418], ["Si", 0.5, 0.8333, 0.4418], ["Si", 0.5, 0.3333, 0.4418], ["Si", 0.6667, 0.6667, 0.4418], ["Si", 0.8333, 0.0, 0.4418], ["Si", 0.6667, 0.1667, 0.4418], ["Si", 0.8333, 0.5, 0.4418], ["Si", 0.0, 0.8333, 0.4418], ["Si", 0.0, 0.3333, 0.4418], ["C", 1.0, 0.5, 0.4279], ["C", 0.1667, 0.8333, 0.4279], ["C", 0.0, 0.0, 0.4279], ["C", 0.1667, 0.3333, 0.4279], ["C", 0.3333, 0.6667, 0.4279], ["C", 0.3333, 0.1667, 0.4279], ["C", 0.5, 0.5, 0.4279], ["C", 0.6667, 0.8333, 0.4279], ["C", 0.5, 1.0, 0.4279], ["C", 0.6667, 0.3333, 0.4279], ["C", 0.8333, 0.6667, 0.4279], ["C", 0.8333, 0.1667, 0.4279], ["Si", 1.0, 0.5, 0.3857], ["Si", 0.1667, 0.8333, 0.3857], ["Si", 0.0, 0.0, 0.3857], ["Si", 0.1667, 0.3333, 0.3857], ["Si", 0.3333, 0.6667, 0.3857], ["Si", 0.3333, 0.1667, 0.3857], ["Si", 0.5, 0.5, 0.3857], ["Si", 0.6667, 0.8333, 0.3857], ["Si", 0.5, 1.0, 0.3857], ["Si", 0.6667, 0.3333, 0.3857], ["Si", 0.8333, 0.6667, 0.3857], ["Si", 0.8333, 0.1667, 0.3857], ["C", 0.1667, 0.6667, 0.3717], ["C", 0.3333, 0.0, 0.3717], ["C", 0.1667, 0.1667, 0.3717], ["C", 0.3333, 0.5, 0.3717], ["C", 0.5, 0.8333, 0.3717], ["C", 0.5, 0.3333, 0.3717], ["C", 0.6667, 0.6667, 0.3717], ["C", 0.8333, 0.0, 0.3717], ["C", 0.6667, 0.1667, 0.3717], ["C", 0.8333, 0.5, 0.3717], ["C", 0.0, 0.8333, 0.3717], ["C", 0.0, 0.3333, 0.3717], ["H", 0.1667, 0.6667, 0.3479], ["H", 0.3333, 0.0, 0.3479], ["H", 0.1667, 0.1667, 0.3479], ["H", 0.3333, 0.5, 0.3479], ["H", 0.5, 0.8333, 0.3479], ["H", 0.5, 0.3333, 0.3479], ["H", 0.6667, 0.6667, 0.3479], ["H", 0.8333, 0.0, 0.3479], ["H", 0.6667, 0.1667, 0.3479], ["H", 0.8333, 0.5, 0.3479], ["H", 0.0, 0.8333, 0.3479], ["H", 0.0, 0.3333, 0.3479], ["Si", 0.0013, 0.4945, 0.999], ["Si", 0.1694, 0.8309, 0.0007], ["Si", 0.9993, 0.9958, 0.0007], ["Si", 0.1673, 0.3309, 0.0014], ["Si", 0.3353, 0.6668, 0.0005], ["Si", 0.3331, 0.167, 0.9981], ["Si", 0.4991, 0.5004, 0.9998], ["Si", 0.6665, 0.8321, 0.0004], ["Si", 0.5069, 0.0059, 0.9992], ["Si", 0.6645, 0.3362, 0.0004], ["Si", 0.8317, 0.6642, 0.0005], ["Si", 0.8327, 0.162, 0.9998], ["C", 0.1668, 0.6633, 0.0135], ["C", 0.3356, 0.0004, 0.0127], ["C", 0.166, 0.163, 0.0142], ["C", 0.3333, 0.4998, 0.0143], ["C", 0.5006, 0.8348, 0.0139], ["C", 0.4972, 0.333, 0.0138], ["C", 0.6667, 0.6651, 0.0143], ["C", 0.8333, 0.997, 0.0142], ["C", 0.6701, 0.1706, 0.014], ["C", 0.8361, 0.4999, 0.0134], ["C", 0.0007, 0.8305, 0.0137], ["C", 0.999, 0.3301, 0.0139], ["Si", 0.1666, 0.6656, 0.0559], ["Si", 0.3341, 0.0005, 0.0554], ["Si", 0.1667, 0.1657, 0.056], ["Si", 0.3335, 0.5, 0.0561], ["Si", 0.4999, 0.8337, 0.0559], ["Si", 0.4988, 0.333, 0.0558], ["Si", 0.6665, 0.6661, 0.0561], ["Si", 0.8331, 0.9995, 0.0561], ["Si", 0.6674, 0.1676, 0.0558], ["Si", 0.834, 0.4999, 0.0558], ["Si", 0.9999, 0.8329, 0.0561], ["Si", 0.9991, 0.3328, 0.0559], ["C", 0.1667, 0.5, 0.0699], ["C", 0.3333, 0.8333, 0.0699], ["C", 0.1667, 1.0, 0.0699], ["C", 0.3333, 0.3333, 0.0699], ["C", 0.5, 0.6667, 0.0699], ["C", 0.5, 0.1667, 0.0699], ["C", 0.6667, 0.5, 0.0699], ["C", 0.8333, 0.8333, 0.0699], ["C", 0.6667, 1.0, 0.0699], ["C", 0.8333, 0.3333, 0.0699], ["C", 0.0, 0.6667, 0.0699], ["C", 0.0, 0.1667, 0.0699], ["Si", 0.1667, 0.5, 0.1121], ["Si", 0.3333, 0.8333, 0.1121], ["Si", 0.1667, 1.0, 0.1121], ["Si", 0.3333, 0.3333, 0.1121], ["Si", 0.5, 0.6667, 0.1121], ["Si", 0.5, 0.1667, 0.1121], ["Si", 0.6667, 0.5, 0.1121], ["Si", 0.8333, 0.8333, 0.1121], ["Si", 0.6667, 1.0, 0.1121], ["Si", 0.8333, 0.3333, 0.1121], ["Si", 0.0, 0.6667, 0.1121], ["Si", 0.0, 0.1667, 0.1121], ["C", 0.1667, 0.6667, 0.1261], ["C", 0.3333, 0.0, 0.1261], ["C", 0.1667, 0.1667, 0.1261], ["C", 0.3333, 0.5, 0.1261], ["C", 0.5, 0.8333, 0.1261], ["C", 0.5, 0.3333, 0.1261], ["C", 0.6667, 0.6667, 0.1261], ["C", 0.8333, 0.0, 0.1261], ["C", 0.6667, 0.1667, 0.1261], ["C", 0.8333, 0.5, 0.1261], ["C", 0.0, 0.8333, 0.1261], ["C", 0.0, 0.3333, 0.1261], ["Si", 0.1667, 0.6667, 0.1681], ["Si", 0.3333, 0.0, 0.1681], ["Si", 0.1667, 0.1667, 0.1681], ["Si", 0.3333, 0.5, 0.1681], ["Si", 0.5, 0.8333, 0.1681], ["Si", 0.5, 0.3333, 0.1681], ["Si", 0.6667, 0.6667, 0.1681], ["Si", 0.8333, 0.0, 0.1681], ["Si", 0.6667, 0.1667, 0.1681], ["Si", 0.8333, 0.5, 0.1681], ["Si", 0.0, 0.8333, 0.1681], ["Si", 0.0, 0.3333, 0.1681], ["C", 1.0, 0.5, 0.182], ["C", 0.1667, 0.8333, 0.182], ["C", 0.0, 0.0, 0.182], ["C", 0.1667, 0.3333, 0.182], ["C", 0.3333, 0.6667, 0.182], ["C", 0.3333, 0.1667, 0.182], ["C", 0.5, 0.5, 0.182], ["C", 0.6667, 0.8333, 0.182], ["C", 0.5, 1.0, 0.182], ["C", 0.6667, 0.3333, 0.182], ["C", 0.8333, 0.6667, 0.182], ["C", 0.8333, 0.1667, 0.182], ["Si", 1.0, 0.5, 0.2241], ["Si", 0.1667, 0.8333, 0.2241], ["Si", 0.0, 0.0, 0.2241], ["Si", 0.1667, 0.3333, 0.2241], ["Si", 0.3333, 0.6667, 0.2241], ["Si", 0.3333, 0.1667, 0.2241], ["Si", 0.5, 0.5, 0.2241], ["Si", 0.6667, 0.8333, 0.2241], ["Si", 0.5, 1.0, 0.2241], ["Si", 0.6667, 0.3333, 0.2241], ["Si", 0.8333, 0.6667, 0.2241], ["Si", 0.8333, 0.1667, 0.2241], ["C", 0.1667, 0.6667, 0.2382], ["C", 0.3333, 0.0, 0.2382], ["C", 0.1667, 0.1667, 0.2382], ["C", 0.3333, 0.5, 0.2382], ["C", 0.5, 0.8333, 0.2382], ["C", 0.5, 0.3333, 0.2382], ["C", 0.6667, 0.6667, 0.2382], ["C", 0.8333, 0.0, 0.2382], ["C", 0.6667, 0.1667, 0.2382], ["C", 0.8333, 0.5, 0.2382], ["C", 0.0, 0.8333, 0.2382], ["C", 0.0, 0.3333, 0.2382], ["H", 0.1667, 0.6667, 0.262], ["H", 0.3333, 0.0, 0.262], ["H", 0.1667, 0.1667, 0.262], ["H", 0.3333, 0.5, 0.262], ["H", 0.5, 0.8333, 0.262], ["H", 0.5, 0.3333, 0.262], ["H", 0.6667, 0.6667, 0.262], ["H", 0.8333, 0.0, 0.262], ["H", 0.6667, 0.1667, 0.262], ["H", 0.8333, 0.5, 0.262], ["H", 0.0, 0.8333, 0.262], ["H", 0.0, 0.3333, 0.262], ["O", 0.4986, 0.6556, 0.9087], ["Ge", 0.2104, 0.372, 0.6838], ["Ge", 0.5376, 0.9538, 0.7787], ["Hf", 0.5747, 0.3571, 0.8583], ["Ge", 0.8921, 0.2584, 0.715], ["O", 0.5323, 0.9946, 0.6473], ["O", 0.6741, 0.9957, 0.9124], ["N", 0.8521, 0.8714, 0.912], ["O", 0.182, 0.5642, 0.7684], ["O", 0.8173, 0.1149, 0.8563], ["O", 0.1847, 0.3564, 0.6456], ["Ge", 0.6877, 0.0289, 0.6698], ["O", 0.4771, 0.5553, 0.7802], ["O", 0.0873, 0.1581, 0.8529], ["Ge", 0.9316, 0.3081, 0.9369], ["Ge", 0.0979, 0.7264, 0.8841], ["Ge", 0.5959, 0.5451, 0.8059], ["O", 0.0046, 0.5423, 0.6495], ["O", 0.3014, 0.0944, 0.7715], ["Ge", 0.6362, 0.9745, 0.8502], ["O", 0.7725, 0.416, 0.8417], ["N", 0.6615, 0.8281, 0.9621], ["O", 0.8878, 0.1964, 0.7516], ["N", 0.2141, 0.152, 0.9069], ["N", 0.6128, 0.6515, 0.7048], ["Ge", 0.5977, 0.4933, 0.7257], ["N", 0.9514, 0.7156, 0.7014], ["O", 0.3411, 0.6684, 0.9631], ["N", 0.7725, 0.3006, 0.9181], ["O", 0.2121, 0.7478, 0.6939], ["N", 0.216, 0.9037, 0.8673], ["Ge", 0.1905, 0.0418, 0.8479], ["N", 0.6853, 0.4412, 0.6971], ["Ge", 0.0483, 0.8734, 0.7273], ["N", 0.534, 0.5147, 0.8439], ["N", 0.0253, 0.6504, 0.8083], ["O", 0.6557, 0.3575, 0.965], ["O", 0.4584, 0.8419, 0.8669], ["O", 0.1554, 0.8456, 0.6452], ["O", 0.3639, 0.1899, 0.8504], ["Ge", 0.6221, 0.1118, 0.9295], ["O", 0.1622, 0.815, 0.964], ["Ge", 0.6223, 0.2625, 0.6833], ["Ge", 0.4822, 0.2314, 0.7725], ["Ge", 0.1389, 0.1676, 0.9442], ["N", 0.7899, 0.9599, 0.6942], ["O", 0.1813, 0.2572, 0.792], ["N", 0.3116, 0.172, 0.9603], ["O", 0.9513, 0.4448, 0.7206], ["Ge", 0.0624, 0.7066, 0.6706], ["N", 0.9938, 0.9874, 0.9608], ["O", 0.231, 0.71, 0.9084], ["Hf", 0.7383, 0.4705, 0.9278], ["Ge", 0.341, 0.7062, 0.683], ["O", 0.7601, 0.5614, 0.7488], ["O", 0.657, 0.81, 0.6457], ["O", 0.6478, 0.3044, 0.6454], ["Ge", 0.6591, 0.6569, 0.6642], ["O", 0.0434, 0.5596, 0.867], ["O", 0.9258, 0.7704, 0.8573], ["O", 0.5746, 0.1322, 0.7693], ["O", 0.8308, 0.6642, 0.9629], ["Ge", 0.9461, 0.8188, 0.9382], ["Hf", 0.4316, 0.6206, 0.8649], ["Ge", 0.1347, 0.0787, 0.782], ["Ge", 0.1267, 0.6643, 0.941], ["O", 0.6205, 0.9489, 0.8115], ["N", 0.0186, 0.2216, 0.917], ["O", 0.3352, 0.3185, 0.6935], ["O", 0.3387, 0.6744, 0.6455], ["O", 0.8169, 0.6723, 0.6466], ["N", 0.8328, 0.1476, 0.9613], ["O", 0.8288, 0.1457, 0.645], ["Ge", 0.9535, 0.1782, 0.83], ["O", 0.5346, 0.3392, 0.9065], ["O", 0.0131, 0.3631, 0.8213], ["N", 0.0335, 0.2367, 0.6966], ["N", 0.6536, 0.8995, 0.7552], ["O", 0.5, 0.5202, 0.9632], ["O", 0.353, 0.8463, 0.7854], ["Ge", 0.151, 0.2621, 0.8881], ["O", 0.2901, 0.5415, 0.7005], ["O", 0.4685, 0.3376, 0.7438], ["N", 0.0925, 0.957, 0.814], ["N", 0.9878, 0.9717, 0.754], ["Ge", 0.6419, 0.828, 0.7176], ["N", 0.4432, 0.0541, 0.9127], ["Ge", 0.9814, 0.0521, 0.6837], ["O", 0.1634, 0.3222, 0.9653], ["Ge", 0.3832, 0.1795, 0.9231], ["O", 0.5131, 0.5112, 0.646], ["O", 0.1139, 0.7991, 0.7535], ["O", 0.9965, 0.0139, 0.6463], ["Ge", 0.8496, 0.0234, 0.763], ["O", 0.5069, 0.8461, 0.6973], ["Ge", 0.7748, 0.7556, 0.8795], ["Ge", 0.4075, 0.9756, 0.8764], ["O", 0.5271, 0.028, 0.9637], ["N", 0.9845, 0.6886, 0.9182], ["O", 0.715, 0.5747, 0.8907], ["Ge", 0.9547, 0.4897, 0.8332], ["O", 0.5649, 0.3584, 0.8018], ["N", 0.1235, 0.0127, 0.6982], ["O", 0.7734, 0.6986, 0.8018], ["O", 0.2642, 0.4371, 0.8787], ["Ge", 0.1701, 0.7147, 0.7793], ["Ge", 0.9465, 0.7666, 0.8175], ["Ge", 0.5007, 0.6733, 0.9462], ["O", 0.3159, 0.5937, 0.8277], ["Ge", 0.2998, 0.1432, 0.6838], ["O", 0.5595, 0.1003, 0.8547], ["Ge", 0.7934, 0.976, 0.9377], ["Ge", 0.855, 0.5372, 0.7185], ["N", 0.7159, 0.1723, 0.6966], ["Hf", 0.2692, 0.4766, 0.7931], ["O", 0.6669, 0.8063, 0.8582], ["O", 0.4472, 0.1318, 0.6958], ["O", 0.9026, 0.0561, 0.8009], ["O", 0.3202, 0.16, 0.6455], ["N", 0.0117, 0.4884, 0.9592]]}, "definitions": "The barrier for holes is the channel's valence edge less the insulator's, and that for electrons is the insulator's conduction edge less the channel's. By our own rule, the glass's valence edge passes over one filled level for every 20 anions, which in oxides usually puts it 0.2 to 0.7 eV under the highest, and with nitrogen can put it further. Its conduction edge passes over up to as many empty levels that are spread over fewer than ten atoms.", "notes_on_the_results": {"known_limit": "Against 12 measured cases on GaN and SiC, ten of this method's conduction edges were within about 0.8 eV, as often high as low. MgO's was about 3 eV too low, and that of an oxide of Al and Ti 1.5 eV too high. So a change in the barrier for electrons between insulators was no better than predicting none. "}, "run_times": ["r²SCAN and HSE06 on the channel's crystal (8 atoms): 8 s on 16 vCPUs (Intel Xeon).", "melt, quench and vibrations of the glass with PET-MAD, 6 runs (115 atoms): 2,182 to 2,386 s each on 4 vCPUs (AMD EPYC).", "r²SCAN relaxation of the glass in the DFT code, 6 runs (115 atoms): 84 to 651 s each on 16 vCPUs (AMD EPYC, Intel Xeon).", "levels of the glass in the DFT code, once with HSE06 and twice with dielectric-dependent PBE0, 6 runs (115 atoms): 529 to 920 s each on 16 vCPUs (AMD EPYC, Intel Xeon).", "melt and quench of the insulator on the channel with PET-MAD, 10 runs (288 atoms): 850 to 1,805 s each on 16 vCPUs (AMD EPYC, Intel Xeon).", "r²SCAN relaxation of the stack in the DFT code, 10 runs (384 atoms): 177 to 505 s each on 16 vCPUs (AMD EPYC)."]}